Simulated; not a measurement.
{"formula": "Bi2Ir2O7", "space_group": "Fd-3m", "property": "Raman spectrum", "method": {"name": "harmonic modes at Γ, from force constants by perturbation theory in r²SCAN", "program": "The DFT code, with our own scripts for the modes and their symmetries", "known_error": "In our tests on 8 metals, half of 23 measured Raman lines were met within 2.1%, but three were 13 to 15% off."}, "notes": ["The lines' areas aren't calculated.", "The k-points can move a metal's low modes far: in our tests a denser mesh raised one by half in one metal, and made a large imaginary one real in another.", "The vibrations are calculated without spin–orbit coupling, which can shift them with such heavy atoms."], "caution": "Some of these results are doubtful; see the notes after them.", "structure": {"origin_choice": 2, "cell": {"a": 10.333}, "sites": [["Bi", "16c", 0, 0, 0], ["Ir", "16d", 0.5, 0.5, 0.5], ["O", "8a", 0.125, 0.125, 0.125], ["O", "48f", 0.4191, 0.125, 0.125]], "relaxed_in": "r²SCAN", "starting_structure": "a calculated one from the Materials Project"}, "values": {"lines_allowed_by_symmetry": 6, "strongest_line_cm-1": null, "strongest_line_percent_of_area": null, "strongest_line_efficiency_1e-9_per_cm_per_sr": null, "total_efficiency_1e-9_per_cm_per_sr": null, "lines": [{"frequency_cm-1": 318, "symmetry": "T2g", "kinetic_energy_and_motion": "O 100%"}, {"frequency_cm-1": 384, "symmetry": "Eg", "kinetic_energy_and_motion": "O 100%"}, {"frequency_cm-1": 421, "symmetry": "T2g", "kinetic_energy_and_motion": "O 100%"}, {"frequency_cm-1": 464, "symmetry": "A1g", "kinetic_energy_and_motion": "O 100%"}, {"frequency_cm-1": 498, "symmetry": "T2g", "kinetic_energy_and_motion": "O 100%"}, {"frequency_cm-1": 651, "symmetry": "T2g", "kinetic_energy_and_motion": "O 100%; stretches Ir–O"}], "optical_modes_by_where_symmetry_allows_them": {"Raman": "A1g + Eg + 4T2g", "infrared": "7T1u", "neither Raman nor infrared": "3A2u + 3Eu + 2T1g + 4T2u"}}, "ground_state": {"method": "r²SCAN", "program": "dft", "energy_above_hull_meV_per_atom": 0, "magnetic_order": "none"}, "notes_on_the_results": {"notes": ["In r²SCAN the crystal has no gap, so any laser would be in resonance.", "The lowest frequency is too near zero to tell whether the crystal would distort, since for such a vibration a real one under 20 cm⁻¹ can't be told from an imaginary one.", "Its harmonic spectrum, by frozen waves, has a mode of 15i cm⁻¹ at L, so the crystal may distort at 0 K, and all of this is for the undistorted structure."]}, "run_times": {"this_property": ["r²SCAN DFPT Γ-point phonons with their ground state (22 atoms, 7×7×7 k-mesh): 30 min on 16 vCPUs (AMD EPYC)."]}}